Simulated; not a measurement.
{"formula": "Cd2Br3Cl", "space_group": "Pm", "property": "refractive index and optical absorption", "method": {"name": "r²SCAN+rVV10 by independent particles, moved to HSE06's gap, without excitons, local fields, phonons or spin–orbit coupling", "program": "dft", "known_error": "In our tests on 54 crystals with direct gaps over 1.2 eV, it missed the refractive index measured below the gap by 3% on average, while Abbe numbers were about a quarter too high, and absorption near the edge was often only half the measured."}, "notes": ["Local fields would lower the index and the absorption most for light polarised perpendicular to its layers. In our tests on four layered semiconductors, that index less the one within the layers was 0.2 to 0.6 too high, so a large birefringence may be half the real one, and a small one many times too small or of the wrong sign.", "The onsets rest on HSE06's gap, which is too narrow in such halides, and leave out excitons, which lower a real edge and so take back part of that error. In our tests on five, that gap lay from 1.5 eV under the measured edge of absorption to 0.3 above it.", "The remaining notes are on the crystal's structure and ground state.", "The gap of a halide in r²SCAN+rVV10 is typically 25 to 35% too narrow, by our tests."], "caution": "Some of these results are doubtful; see the notes after them.", "structure": {"cell": {"a": 6.824, "b": 3.946, "c": 6.606, "beta": 110.02}, "sites": [["Cd", "1a", 0, 0, 0], ["Cd", "1b", 0.4959, 0.5, 0.9986], ["Br", "1a", 0.247, 0, 0.7434], ["Br", "1a", 0.7487, 0, 0.2522], ["Br", "1b", 0.7468, 0.5, 0.7459], ["Cl", "1b", 0.2395, 0.5, 0.2255]], "relaxed_in": "r²SCAN+rVV10", "starting_structure": "a calculated one from the Open Quantum Materials Database"}, "values": {"refractive_index_at_long_wavelengths": 1.96, "electronic_permittivity": 3.82, "refractive_index_at_589_nm": 2.0, "refractive_index_at_589_nm_by_polarisation": {"perpendicular to the ab plane": 1.98, "along a": 2.01, "along b": 2.02}, "birefringence_at_long_wavelengths": 0.032, "birefringence_at_589_nm": 0.034, "abbe_number": 28, "onset_of_direct_absorption_at_1_per_μm_eV": 4.31, "onset_above_band_gap_eV": 0.23, "onset_of_direct_absorption_at_10_per_μm_eV": 5.11, "direct_absorption_at_589_nm_per_μm": 0, "efficiency_of_an_ideal_solar_cell_0.5_μm_thick_by_direct_absorption_percent": 0.0}, "ground_state": {"method": "r²SCAN+rVV10", "program": "dft", "energy_above_hull_meV_per_atom": 3, "magnetic_order": "none"}, "notes_on_the_results": {"notes": ["Every transition is moved up by 0.65 eV, which makes the least direct gap 4.12 eV, as in HSE06. The band gap in HSE06 is 4.09 eV, and without phonons nothing is absorbed between the two.", "The transition across r²SCAN+rVV10's least direct gap, at Γ, is weak: its Kane energy 2|p|²/m is 0.95 eV, as a mean over polarisations. The first transition at that point whose mean Kane energy is 1 eV or more lies 0.18 eV higher.", "Some polarisation reaches 1 per μm at 4.18 eV, and at 4.41 eV all of them do, a spread of 0.23 eV. The first polarisation lies nearly perpendicular to the ab plane and the last perpendicular to the bc plane, 75° apart.", "Up to 11 eV, the mean ε₂, smoothed by 0.1 eV, has peaks of 5.6 at 6.8 eV, 6.8 at 8.2 eV and 5.1 at 10.3 eV.", "Spin–orbit coupling, which is left out, narrows the least direct gap by 0.15 eV, and may move the onsets by as much."]}, "run_times": {"this_property": ["HSE06 single point with band energies (6 atoms, 45 k-points, bands at 8 k-points): 9 s on 16 vCPUs (AMD EPYC).", "r²SCAN+rVV10 single point with independent-particle optics (6 atoms, 96 k-points, 24-point k-mesh for the optics, 65 bands, k·p interpolation between the k-points): 93 s on 4 vCPUs (Intel Xeon).", "r²SCAN+rVV10 single point with independent-particle optics (6 atoms, 96 k-points, 1 k-point for the optics, 14 empty bands): 31 s on 4 vCPUs (Intel Xeon).", "Together these used 11 vCPU-minutes."]}}